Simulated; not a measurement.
{"molecule": "B(NH2)2", "what": "The cross section and rate for the ionisation of diamidoboron by electrons, with its polarisability, in the gas", "formula": "H4BN2", "ligands": {"NH2": "amido"}, "about": "Each species is calculated as one molecule in vacuum, in its lowest form found. Molecules are chosen to fill series, and some have never been made.", "series": ["The ions of M(NH2)2, in the gas", "The ions of B(NH2)X, in the gas", "The ions of BX2, in the gas", "The ions of BH₂₋ₙ(NH2)ₙ, in the gas", "The ions of BMe₂₋ₙ(NH2)ₙ, in the gas", "The ions of BF₂₋ₙ(NH2)ₙ, in the gas", "The ions of BCl₂₋ₙ(NH2)ₙ, in the gas", "The ions of B(NH2)ₙ, in the gas"], "method": {"structure": "The lowest form found of the neutral, a doublet, from starts that the learned potential OrbMol-v2 proposed. It was relaxed in ωB97X-D3(BJ), in PySCF.", "cross_section": "The binary-encounter-Bethe (BEB) model of Kim and Rudd (Phys. Rev. A 50, 3954), a formula with no fitted constant, on the binding and kinetic energies of Hartree–Fock orbitals from PySCF 2.15.1. Those are in def2-TZVP. The level with the largest share (100%) of the orbital that ωB97X-D3(BJ)'s ion lacks is moved to ωB97M-V's vertical ionisation energy, as is any that lies above that, and the others keep Hartree–Fock's energies, which are often too deep. The rates depend strongly on those levels, so they're rougher than the peak. It's the total over all the ions that a collision gives, but leaves out excitation followed by autoionisation. Orbitals of like energies are listed together.", "on_G₀W₀'s_levels": "The same sum, on ωB97X-D3(BJ)'s orbitals in that basis, with their binding energies from PySCF's G₀W₀ (density-fitted, by analytic continuation), and with no level moved. Each estimates a band of the photoelectron spectrum, without spin–orbit coupling, though beyond about 20 eV a real band often breaks up into satellites. Levels that DFT puts deeper than 40 eV only keep DFT's energies, and are marked so. A level's make-up is Löwdin's, in the free atoms' orbitals. Each spin has levels of its own, which only roughly stand for the ion's multiplets.", "dipole_and_polarisability": "ωB97M-V without its VV10 term, in PySCF, with all electrons in x2c-TZVPPall and diffuse functions. The polarisability is the electronic part alone, from the dipole in small static fields."}, "checks_against_measurements": ["On 13 measured peak cross sections of main-group molecules (etchants, CO2 and halides of Si, Ga, Ge and Sn), BEB on Hartree–Fock's levels is off by a mean of 1.54 Å² (20.6%), and it misses the limits that were set beforehand (20% in values, 50% in their differences, and 85% of those with the right sign). Its mean signed error is -9.8%, and its largest is 3.71 Å². Its differences between related molecules are 38% off, and 10 of the 11 that are clearly not zero have the right sign. On those 13, BEB on G₀W₀'s levels is off by 22.7%, and misses the limits too. On 7 more (alcohols, oxides of nitrogen and C2H2), which are too few to judge, the two are off by 12.5% and 20.6%, or 16.1% and 19.5% with a rough value for SiMe4.", "The rates, and the cross sections away from the peak, aren't checked.", "On 240 measured photoelectron bands up to 20 eV, of 50 small closed-shell molecules with no metal (matched in order), G₀W₀ is off by a mean of 0.24 eV (1.6%) and at most 1.0 eV, which passes the limit of 3% that was set beforehand. On 58 measured first bands of closed shells, many with heavy atoms, G₀W₀ is off by a mean of 0.15 eV (1.3%) and at most 0.5 eV, which passes the limit of 3% that was set beforehand. Radicals' aren't checked.", "On 16 measured polarisabilities (of hydrides, halides, three metallocenes and OsO4), ωB97M-V is off by a mean of 0.31 Å³ (3.6%), which passes the limit of 6% that was set beforehand, as do its trends. It had no case like this one, so this counts as unchecked."], "vertical_ionisation_energy_eV": {"ωB97M-V": 7.61, "PBE0-D3(BJ)": 7.86, "r²SCAN-D4": 7.91, "B2GP-PLYP-D3(BJ)": 7.77, "CCSD(T)": 7.8}, "Hartree–Fock_orbitals_[binding_eV,kinetic_eV,electrons]": [[8.6, 26.7, 1, "moved to the ionisation energy"], [10.4, 42.6, 1], [10.6, 43.1, 1], [12.7, 35.4, 2], [16.3, 43.4, 2], [17.9, 36.9, 3], [18.6, 33.5, 1], [19.0, 39.1, 1], [19.5, 40.5, 1], [30.6, 51.6, 2], [31.6, 49.8, 2], [206.7, 296.7, 2], [422.8, 601.7, 4]], "BEB_cross_section_Å²": {"8 eV": 0.0544, "10 eV": 0.345, "12 eV": 0.752, "15 eV": 1.51, "20 eV": 2.79, "30 eV": 4.91, "50 eV": 6.7, "70 eV": 7.1, "100 eV": 6.93, "200 eV": 5.53, "500 eV": 3.26, "1000 eV": 1.98}, "its_peak": {"eV": 74, "Å²": 7.11}, "BEB_rate_coefficient_for_Maxwellian_electrons_m³_per_s": {"kT = 2 eV": {"value": 4.2e-16, "with_the_methods'_highest_and_lowest_ionisation_energies": [3.6e-16, 4.2e-16]}, "kT = 3 eV": {"value": 2.4e-15, "with_the_methods'_highest_and_lowest_ionisation_energies": [2.1e-15, 2.4e-15]}, "kT = 5 eV": {"value": 1.2e-14, "with_the_methods'_highest_and_lowest_ionisation_energies": [1.1e-14, 1.2e-14]}, "kT = 10 eV": {"value": 5.3e-14, "with_the_methods'_highest_and_lowest_ionisation_energies": [5.1e-14, 5.3e-14]}}, "on_G₀W₀'s_levels": {"G₀W₀_levels_[binding_eV,kinetic_eV,electrons,make-up]": [[7.9, 26.9, 1, "54% B 2p, 25% B 2s"], [9.8, 44.4, 2, "100% N 2p"], [11.8, 35.4, 2, "76% N 2p, 22% B 2p"], [15.3, 44.6, 2, "70% N 2p"], [17.0, 37.7, 3, "66% N 2p, 26% H 1s"], [17.5, 35.5, 1, "63% N 2p, 25% H 1s"], [17.9, 39.9, 2, "69% N 2p"], [26.8, 52.6, 2, "61% N 2s, 23% H 1s"], [27.6, 50.5, 2, "60% N 2s, 24% H 1s"], [186.3, 296.2, 2, "99% B 1s", "DFT's"], [391.6, 601.3, 4, "100% N 1s", "DFT's"]], "BEB_cross_section_Å²": {"8 eV": 0.0166, "10 eV": 0.306, "12 eV": 0.795, "15 eV": 1.66, "20 eV": 3.16, "30 eV": 5.45, "50 eV": 7.35, "70 eV": 7.74, "100 eV": 7.52, "200 eV": 5.97, "500 eV": 3.51, "1000 eV": 2.13}, "its_peak": {"eV": 73, "Å²": 7.74}, "BEB_rate_coefficient_for_Maxwellian_electrons_m³_per_s": {"kT = 2 eV": 4.2e-16, "kT = 3 eV": 2.5e-15, "kT = 5 eV": 1.3e-14, "kT = 10 eV": 5.8e-14}, "agreement": "Its first level, at 7.87 eV, is 3% above ωB97M-V's vertical ionisation energy. Its peak is 9% above that on Hartree–Fock's levels, and its rate at kT = 3 eV is 6% above theirs."}, "in_ωB97M-V": {"dipole_moment_D": 1.68, "mean_polarisability_Å³": 5.93}, "atoms_in_ωB97X-D3(BJ)_Å": "B 0.000 0.000 0.000; N -0.225 -0.041 -1.386; H 0.520 0.023 -2.055; H -1.139 -0.137 -1.805; N -0.966 -0.082 1.017; H -1.956 -0.181 0.845; H -0.727 -0.044 1.991", "run_times": ["ωB97X-D3(BJ) relaxations of a neutral species, with its vibrations, and its single points in four functionals and with spin–orbit coupling, and its ions at that structure, its Hartree–Fock orbitals and its dipole in small fields, in PySCF (7 atoms): 234 s on 4 vCPUs (AMD EPYC).", "ωB97X-D3(BJ) single points of a neutral and its cation, with the neutral's Hartree–Fock orbitals and G0W0 levels, in PySCF (7 atoms): 23 s on 4 vCPUs (Intel Xeon)."]}